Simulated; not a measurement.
{"formula": "Li2Pr2Ge3", "space_group": "Cmcm", "property": "orbital make-up of the electronic states", "method": {"name": "r²SCAN, with Löwdin's projections of the states", "program": "our DFT code", "known_error": "In our tests on 61 crystals, our DFT code and VASP agreed within 0.05 eV on a centre and 1 point on a share nine times in ten, but another choice of orbitals often changes a share by 10 to 60% of itself, and typically moves a centre by 0.1 eV, or by 0.3 for an early metal's d and 0.7 for a metal's p."}, "notes": ["Our DFT code projects the states on free atoms' orbitals, made orthogonal by Löwdin's method, and our own script averages over energy, so counts and shares are approximate.", "A shell's centre is the mean energy of the middle 80% of its filled states, over all its element's atoms, and its marks are the means around their 10% and 90% points. Its count includes its share of the bonds, so a formally empty shell has one too.", "Energies are from the Fermi level, and states are counted down to −17 eV. A shell may have gaps between its marks, so its centre is a mean and needn't be a level. Weight in a distant band can pull a mark far out, and the centre too.", "Densities of states are of both spins, and are converged to about 5%, except beside narrow peaks and in dips. Those at the Fermi level are averaged over about 0.1 eV, so beside a steep edge they take in its tail.", "The rest of the states lies in shells that aren't named, such as most elements' outer s, or in no orbital, as between the atoms. Most metals' empty p shells aren't projected on, so their neighbours' counts and shares take in part of that weight.", "The d shell of Pr is wide enough to take in part of the neighbours' states, so its weight in the filled states and at the Fermi level can be too high.", "The remaining notes are on the crystal's structure and ground state.", "Pr is calculated as trivalent, with its 4f electrons held in the core, so their moment and levels are left out. Its PAW file is pslibrary's, regenerated with an added f projector that was set by agreement with VASP."], "structure": {"cell": {"a": 4.476, "b": 18.832, "c": 6.97}, "sites": [["Li", "8f", 0, 0.1904, 0.0616], ["Pr", "4c", 0, 0.3415, 0.25], ["Pr", "4c", 0, 0.5526, 0.25], ["Ge", "4c", 0, 0.72, 0.25], ["Ge", "8f", 0, 0.061, 0.5693]], "relaxed_in": "r²SCAN", "starting_structure": "a measured one from the Crystallography Open Database"}, "values": {"filled_shells": {"Pr 5d": {"electrons_per_atom": 2.2, "centre_eV": -2.2, "lower_mark_eV": -7.0, "upper_mark_eV": -0.7}, "Ge 4s": {"electrons_per_atom": 1.4, "centre_eV": -8.45, "lower_mark_eV": -10.8, "upper_mark_eV": -5.5}, "Ge 4p": {"electrons_per_atom": 3.1, "centre_eV": -2.32, "lower_mark_eV": -5.2, "upper_mark_eV": -1.0}}, "states_at_the_fermi_level_per_eV_per_atom": 0.16, "mean_states_per_eV_per_atom_in_ranges_from_the_fermi_level": {"−1.5 to 0 eV": 0.46, "−0.3 to 0 eV": 0.13, "0 to 0.3 eV": 0.21, "0 to 1.5 eV": 0.32}, "shares_at_the_fermi_level_percent": {"Pr 5d": 54, "Ge 4p": 38, "Ge 4s": 2, "the rest": 6}, "states_at_the_fermi_level_per_eV_per_atom_of_its_element": {"Pr 5d": 0.3, "Ge 4s": 0.007, "Ge 4p": 0.14}}, "ground_state": {"method": "r²SCAN", "program": "our DFT code", "energy_above_hull_meV_per_atom": 0, "magnetic_order_without_4f_moments": "none"}, "notes_on_the_results": {"notes": ["Within 1.5 eV of the Fermi level the density of states, per eV and atom and averaged over about 0.1 eV, is highest (0.97) at −1.35 eV. It stays above half of that from −2.08 to −0.98 eV, which reaches beyond those 1.5 eV. Within 1.5 eV of the Fermi level it is lowest (0.13) at −0.05 eV."]}, "run_times": {"this_property": ["Our DFT code, r²SCAN single point with density of states (14 atoms, 320 k-points, 2,250-point k-mesh for the density of states): 78 s on 16 vCPUs (AMD EPYC)."]}}